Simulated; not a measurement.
{"formula": "TiTcRhGe", "space_group": "F-43m", "property": "effective masses", "method": {"name": "r²SCAN without spin–orbit coupling or phonons, as the bare bands' conductivity masses, averaged over each edge's carriers at 300 K", "program": "The DFT code and BoltzTraP2 26.3.1", "known_error": "We have no test on the edges of a gap that may lie between d levels, whose masses depend strongly on the functional."}, "notes": ["The distance to the next band is the least at one k-point, among the states within 0.1 eV of the edge.", "Spin–orbit coupling splits a degenerate valence top, and in our tests on nine cubic crystals made the holes' density-of-states mass 1.8 times lighter.", "The remaining notes are on the crystal's structure and ground state.", "In an intermetallic compound, boride, carbide or silicide of a transition metal, the gap in r²SCAN can be too wide as well as too narrow."], "caution": "Some of these results are doubtful; see the notes after them.", "structure": {"cell": {"a": 6.078}, "sites": [["Ti", "4a", 0, 0, 0], ["Tc", "4c", 0.25, 0.25, 0.25], ["Rh", "4d", 0.75, 0.75, 0.75], ["Ge", "4b", 0.5, 0.5, 0.5]], "relaxed_in": "r²SCAN", "starting_structure": "a calculated one from the Alexandria database"}, "values": {"electron_mass_mₑ": 1.3, "electron_density_of_states_mass_mₑ": 8.6, "effective_density_of_conduction_states_at_300_K_per_cm3": 6.4e+20, "conduction_bottom_at": "X", "distance_to_the_next_conduction_band_eV": 0.0, "hole_mass_mₑ": 0.18, "hole_density_of_states_mass_mₑ": 0.43, "effective_density_of_valence_states_at_300_K_per_cm3": 7.1e+18, "valence_top_at": "Γ", "distance_to_the_next_valence_band_eV": 0.0}, "ground_state": {"method": "r²SCAN", "program": "dft", "energy_above_hull_meV_per_atom": 0, "magnetic_order": "none"}, "notes_on_the_results": {"notes": ["Three bands meet at the valence top, to within 5 meV.", "The gap of these bands, 0.16 eV, is well under HSE06's with spin–orbit coupling, 0.60, but HSE06 can overstate the gaps of such compounds, so either may be the nearer."]}, "run_times": {"this_property": ["r²SCAN single point with band energies, 6 runs (4 atoms, 7×7×7 k-mesh): from 6 s (bands at 45 k-points) to 19 s (bands at 320 k-points) on 4 vCPUs (Intel Xeon), summing to 67 s.", "BoltzTraP2, band interpolation and Boltzmann transport (4 atoms, 6 bands, 601 irreducible k-points): 48 s on 4 vCPUs (Intel Xeon).", "Together these used 7.7 vCPU-minutes."]}}